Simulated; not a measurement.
{"step": "CHCHCHCHCH* + O* → CHCHCCHCH* + OH*", "face": "Ni(111)", "about": "Part of a network of reactions for the thermal atomic layer deposition of Ni on itself. The slab was cut from the crystal at rev-vdW-DF2's lattice (a = 3.497 Å), and is 6.1 Å thick, with its lowest 50% of atoms held. It's a magnet in rev-vdW-DF2, with up to 0.7 μB on an atom, and the learned potentials that proposed its structures take no spin. In rev-vdW-DF2's tests of this slab with Cl, CO and an adatom, a finer k-mesh than the energies' moved an energy of adsorption by up to 0.01 eV (0.8%), a wider cell (where the site was the same) by 0.007 eV (0.4%), and more held layers by 0.01 eV (0.6%), where the percentages are of those energies' mean size. r²SCAN+rVV10 makes the clean slab a stronger magnet than rev-vdW-DF2 does (0.81 μB an atom against 0.65), and can stand apart on it: counted from CH₄ and H₂, it puts a C atom 0.48 eV higher, against at most 0.13 on the pure metals without spin.", "method": "Plane-wave PAW DFT in our DFT code. rev-vdW-DF2 made the structures and vibrations, from starts that learned potentials proposed, and r²SCAN+rVV10, optB88-vdW and RPBE are single points on those structures. optB88-vdW is close kin to rev-vdW-DF2, so their agreement shows little, and RPBE has no dispersion, so it binds large fragments too weakly. A star marks what is adsorbed. Each fragment is alone in its cell on a clean face, where a film that grows is crowded and rough. Energies are electronic, with no zero-point energy unless they say so. The slab is Ni64, with its lowest 32 atoms held, in a cell of 0.85 nm² by 22.5 Å, with a dipole correction. Its k-mesh is 2×2 shifted for structures and 3×3 shifted for energies, which are extrapolated from a Gaussian smearing of 0.2 eV. Each energy had a search for lower electronic states. rev-vdW-DF2's also tested for a magnet, and the other methods have spin only where it found one. Wavenumbers are with the slab held still, so by the reduced mass the stretch of a bond to one of its atoms is too low, by up to about half where that atom is much the lighter. Reactants and products are each at their lowest found, and apart, from runs that aren't among those timed here. Atoms count as bonded within 1.22 times the sum of their covalent radii plus 0.1 Å, and hollows of different stacking aren't told apart.", "search": "The learned potential PET-MAD began 18 scans and 40 guesses with the bonds half made, and refined the lowest, which it also tried at 24 other places. Another learned potential climbed from 32 copies of the lowest tops. DFT tried 3 of the lowest paths, and a lower one may exist. Moves between sites and conformers are taken to be faster than the step. One calculator jumped between all these structures, which is the likely cause of any warning on its trajectory's energy.", "known_errors": ["Against 15 barriers of small molecules on Ru, Rh, Ir and NiAl, derived from measurements (three are those of functionals that match molecular beams, one of them RPBE), the mean absolute error was 0.41 eV (46% of the mean size) in rev-vdW-DF2, 0.50 (55%) in r²SCAN+rVV10, 0.35 (39%) in optB88-vdW and 0.16 (18%) in RPBE. On average rev-vdW-DF2 put the 7 from the gas 0.56 eV (77%) too low, the 5 splittings on the surface 0.29 eV (31%) too low and the 3 recombinations 0.28 eV (22%) too high. In rev-vdW-DF2, 29 differences between them of over 0.2 eV (0.87 on average) were 58% off, and 86% had the right sign. So rev-vdW-DF2 missed our pass mark (0.2 eV and 25%, with differences under 50% off and 85% right in sign). RPBE met it. Trends between faces are barely tested. No measured case had a halogen, a precursor or a large ligand, or was on Mo or a silicide.", "A random 162 steps were searched again on PET-MAD alone, about three times as hard and from another seed. In rev-vdW-DF2 its top was over 0.1 eV lower (about 14% of a typical barrier) in 24, and that much higher in 11. Only 10 of the lower ones were converged saddles that lead to the products, and those were at most 0.5 eV lower.", "As a test of the program alone, VASP made r²SCAN+rVV10 single points on the same structures for 1099 steps of smaller fragments without spin. Its barriers differed from our DFT code's by a mean 0.004 eV (0.6% of their mean size), and by at most 0.03."], "outcome": "The top is a saddle that was converged on DFT's forces, with a negative curvature along its mode. DFT relaxations from its two sides gave the structures before and after it. Those could stop at 0.05 eV/Å, so either may be a shelf and no true minimum.", "top_above_the_reactants_eV": {"rev-vdW-DF2": 1.17, "r²SCAN+rVV10": 1.03, "optB88-vdW": 1.2, "RPBE": 1.16, "range": "0.17 eV, 15% of their mean size (0.17 eV without RPBE)"}, "reaction_energy_eV": {"rev-vdW-DF2": 0.02, "r²SCAN+rVV10": -0.25, "optB88-vdW": -0.01, "RPBE": 0.02, "range": "0.27 eV, of values near zero (0.27 eV without RPBE)", "signs": "too near zero to tell"}, "rates": {"about": "By transition-state theory, at kT/h over the highest in free energy of the top and the two sides, with no tunnelling, diffusion or count of equivalent paths. Where two fragments meet, a constant is per site, and is to be multiplied by both coverages. The adsorbate's atoms vibrate harmonically on a rigid slab, with imaginary modes and those under 50 cm⁻¹ raised to that, which understates the entropy of what is loosely bound.", "°C": [200, 300, 400], "forward": {"rev-vdW-DF2_zero_point_change_to_the_top_eV": -0.16, "rev-vdW-DF2_prefactor_over_the_top_at_300_°C_per_s": "9.7e+12", "log10_rate_constant_per_s": {"rev-vdW-DF2": [2.1, 4.0, 5.4], "r²SCAN+rVV10": [3.6, 5.3, 6.5], "optB88-vdW": [1.8, 3.8, 5.2], "RPBE": [2.2, 4.2, 5.5], "range": [1.8, 1.5, 1.3], "range_without_RPBE": [1.8, 1.5, 1.3]}}, "backward": {"rev-vdW-DF2_zero_point_change_to_the_top_eV": -0.13, "rev-vdW-DF2_prefactor_over_the_top_at_300_°C_per_s": "5.3e+12", "log10_rate_constant_per_s": {"rev-vdW-DF2": [1.8, 3.7, 5.1], "r²SCAN+rVV10": [0.4, 2.6, 4.1], "optB88-vdW": [1.3, 3.3, 4.7], "RPBE": [2.0, 3.9, 5.2], "range": [1.6, 1.3, 1.1], "range_without_RPBE": [1.4, 1.1, 1.0]}}}, "in_rev-vdW-DF2": {"apart": {"CHCHCHCHCH*": "C to 3 Ni (×2); C to 1 Ni (×3)", "O*": "O to 3 Ni", "CHCHCCHCH*": "C to 3 Ni (×3); C to 1 Ni (×2)", "OH*": "O to 3 Ni"}, "along_the_path": {"before": {"eV_against_the_top_on_the_structures_mesh": -0.55, "parting_C5–H6_Å": 1.11, "forming_H6–O11_Å": 1.99, "bonded": "C to 3 Ni (×3); C to 1 Ni (×2); O to 3 Ni"}, "top": {"eV_against_the_top_on_the_structures_mesh": 0.0, "parting_C5–H6_Å": 1.41, "forming_H6–O11_Å": 1.3, "bonded": "C to 3 Ni (×3); C to 1 Ni (×2); H to 1 Ni; O to 3 Ni"}, "after": {"eV_against_the_top_on_the_structures_mesh": -1.03, "parting_C5–H6_Å": 4.02, "forming_H6–O11_Å": 0.97, "bonded": "C to 3 Ni (×3); C to 1 Ni (×2); O to 3 Ni"}}, "at_the_top": {"bonds_to_the_slab_Å": {"C1–Ni(s)": [1.91, 2.07, 2.07], "C3–Ni(s)": [2.08], "C5–Ni(s)": [2.01, 2.3, 2.3], "H6–Ni(s)": [1.77], "C7–Ni(s)": [2.08], "C9–Ni(s)": [1.91, 2.06, 2.07], "O11–Ni(s)": [1.87, 1.87, 2.18]}, "own_bonds_Å": {"C1–C3": 1.42, "C3–C5": 1.44, "C5–C7": 1.44, "C7–C9": 1.42}, "bader_charge_e": -1.61, "bader_charges_e": {"C1": -0.37, "C3": -0.08, "C5": -0.32, "C7": -0.08, "C9": -0.37, "O11": -0.92}, "work_function_eV": {"clean": 5.33, "with_it": 4.64}, "d_band_centre_of_the_bonded_atoms_when_clean_eV": -1.46, "moment_of_the_cell_μB": {"clean": 41.45, "with_it": 40.23}, "largest_move_of_a_slab_atom_Å": 0.12, "wavenumbers_cm-1": "1493i 163 169 249 264 306 349 355 382 407 422 465 499 526 576 667 689 845 872 966 1028 1085 1155 1166 1171 1199 1318 1351 1369 2780 2789 2976 2977", "structure_Å": "C1 0.00 0.00 1.46; H2 -0.90 0.35 2.03; C3 1.23 0.34 2.09; H4 1.23 1.05 2.93; C5 2.49 -0.21 1.65; H6 2.49 -1.62 1.66; C7 3.74 0.34 2.09; H8 3.75 1.04 2.93; C9 4.98 0.00 1.46; H10 5.87 0.36 2.03; O11 2.48 -2.90 1.37; Ni(s) 1.24 0.94 0.09; Ni(s) -0.06 -1.29 0.06; Ni(s) -1.23 0.87 0.05; Ni(s) 2.49 -1.26 -0.07; Ni(s) 3.73 0.94 0.09; Ni(s) 5.03 -1.29 0.06; Ni(s) 6.20 0.87 0.05; Ni(s) 3.75 -3.42 0.10; Ni(s) 1.22 -3.42 0.10"}}, "run_times": ["a search for a fragment's poses with the learned potential PET-MAD (74 atoms): 480 s on 16 vCPUs (Intel Xeon).", "a search for a step's saddles with the learned potential PET-MAD (75 atoms): 1,348 s on 16 vCPUs (AMD EPYC).", "rev-vdW-DF2 search for a saddle and its ends in our DFT code, with the learned potential PET-MAD choosing the steps, 2 runs (75 atoms): 1,134 to 1,576 s each on 16 vCPUs (Intel Xeon).", "rev-vdW-DF2 relaxation of a slab in our DFT code (64 atoms): 78 s on 16 vCPUs (AMD EPYC).", "rev-vdW-DF2 single point on a slab in our DFT code, with a search for lower electronic states, 3 runs (64 to 75 atoms): 145 to 180 s each on 16 vCPUs (AMD EPYC, Intel Xeon).", "r²SCAN+rVV10 single point on a slab in our DFT code, with a search for lower electronic states, 2 runs (64 to 75 atoms): 550 to 985 s each on 16 vCPUs (Intel Xeon).", "optB88-vdW single point on a slab in our DFT code, with a search for lower electronic states, 2 runs (64 to 75 atoms): 158 to 429 s each on 16 vCPUs (AMD EPYC, Intel Xeon).", "RPBE single point on a slab in our DFT code, with a search for lower electronic states, 2 runs (64 to 75 atoms): 316 to 432 s each on 16 vCPUs (Intel Xeon).", "searches for saddles and their ends with a learned potential, and not DFT (75 atoms): 16 s on one shared H100.", "rev-vdW-DF2 force constants of an adsorbate by finite differences in our DFT code, 2 runs (75 atoms): 674 to 705 s each on 16 vCPUs (AMD EPYC)."]}